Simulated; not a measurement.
{"formula": "Si3P4", "space_group": "P-43m", "property": "point defect", "of": {"defect": "P vacancy"}, "method": {"name": "DD-RSH-CAM supercell at one k-point, with the atoms held where r²SCAN left them after a search in PBEsol, and corrected for its size", "program": "VASP 6.6.1, with our DFT code for the band gap and the permittivities, and pydefect 0.10.1 for the correction", "known_error": "Seven anion vacancies' levels were 0.2 eV from measured ones on average."}, "notes": ["VASP then ran DD-RSH-CAM on four of the defect's structures and on the perfect cell, with the atoms held. Those are the states that were stable in r²SCAN or might become so, and the hybrid hasn't tested any other charge. The valence-band top is the perfect cell's highest level, moved by r²SCAN's step from its k-point to the true top, and the gap of 0.9 eV is DD-RSH-CAM's by our DFT code. DD-RSH-CAM's share of exact exchange falls from 100% at short range to 9% at long range, which is the inverse of the crystal's electronic permittivity, and is half way between at 0.4 Å."], "caution": "Some of these results are doubtful; see the notes after them.", "structure": {"cell": {"a": 5.083}, "sites": [["Si", "3c", 0, 0.5, 0.5], ["P", "4e", 0.2274, 0.2274, 0.2274]], "relaxed_in": "r²SCAN", "starting_structure": "a calculated one from the Alexandria database"}, "values": {"host_band_gap_eV": 0.92, "stable_charges": [1, 0, -1], "transition_levels": [{"charges": "+1/0", "above_valence_band_eV": 0.34, "below_conduction_band_eV": 0.58}, {"charges": "0/-1", "above_valence_band_eV": 0.63, "below_conduction_band_eV": 0.29}]}, "ground_state": {"method": "r²SCAN", "program": "our DFT code", "energy_above_hull_meV_per_atom": 31, "magnetic_order": "none"}, "notes_on_the_results": {"notes": ["Charges from +3 to −1 were calculated, in a supercell of 56 atoms whose images lie 10.2 Å apart. There, at one mean-value k-point, away from Γ, VASP relaxed 13 defect structures with PBEsol, and then, with r²SCAN, the best at each charge that the defect held. A relaxation stops, often at its first step in the second functional, once it is predicted to gain under 4 meV more in the first or 8 meV in the second, and that gain is counted. One that runs out of steps may have up to 50 meV left. The size correction (after Kumagai and Oba) uses a static permittivity of 13.1.", "As the Fermi level rises through the gap, the defect's charge goes from +1 to 0, then −1. (+1/0) lies 0.34 eV above the valence-band top and 0.58 eV below the conduction-band bottom. (0/−1) lies 0.63 eV above the valence-band top and 0.29 eV below the conduction-band bottom.", "Counting from the valence-band top, the study from r²SCAN's energies, in HSE06's gap of 1.0 eV, has (+1/0) at 0.41 eV; (0/−1) at 0.72 eV. That puts (+1/0) 0.60 eV and (0/−1) 0.29 eV below HSE06's conduction-band bottom.", "At a charge of +1, its 3 nearest Si (at first 2.27 Å away) move by up to 0.3 Å inwards. At a charge of 0, with one unpaired electron and 38% of the atoms' spin on one Si, its 3 nearest Si (at first 2.27 Å away) move about 0.15 Å inwards. At a charge of −1, its 3 nearest Si (at first 2.27 Å away) move by 0.1 to 0.7 Å inwards.", "Not every starting structure settled in the search for a distortion that traps an electron at a charge of +1, so a lower state at a charge of 0 may have been missed.", "The remaining notes are on the crystal's structure and ground state.", "At its size, the gap in r²SCAN is typically 20 to 40% too narrow, by our tests, and can be under half the real one."]}, "run_times": {"this_property": ["Our DFT code, r²SCAN DFPT permittivity and Born charges with their ground state (7 atoms, 500 k-points, 14×14×14 k-mesh for the density and further k-points of its own for the field's response): 37 s on 4 vCPUs (Intel Xeon 6975P-C).", "Our DFT code, RPA@r²SCAN dielectric matrix at one q-point with its ground state (7 atoms, 4 k-points, 1,178 empty bands, 150 eV screening cutoff): 11 s on 16 vCPUs (AMD EPYC).", "Our DFT code, DD-RSH-CAM single point (7 atoms, 108 k-points): 13 s on 16 vCPUs (Intel Xeon).", "Our DFT code, DD-RSH-CAM's screened stand-in single point with band energies (7 atoms, 108 k-points, bands at 2 k-points): 31 s on 16 vCPUs (AMD EPYC).", "Our DFT code, r²SCAN single point (7 atoms, 5×5×5 k-mesh): 3 s on 4 vCPUs (Intel Xeon 6975P-C).", "Our DFT code, HSE06 single point with band energies (7 atoms, 108 k-points, bands at 2 k-points): 15 s on 16 vCPUs (AMD EPYC).", "Our DFT code, r²SCAN single point with band energies (7 atoms, 128 k-points, bands at 4 k-points): 4 s on 4 vCPUs (AMD EPYC).", "Our DFT code, r²SCAN DFPT Γ-point phonons, permittivity and Born charges with their ground state (7 atoms, 500 k-points, 14×14×14 k-mesh for the density and further k-points of its own for the field's response): 45 s on 16 vCPUs (AMD EPYC).", "pydefect, finite-size charge corrections, 17 runs: 2 to 3 s each on 4 vCPUs, summing to 47 s.", "Its runs, timed or not, include those on the perfect crystal, and the semilocal search for the defect's structures."]}}